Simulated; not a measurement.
{"material": "amorphous Al₆₅Hf₃₅ oxide", "nominal_atomic_percent": {"Al": 24.3, "Hf": 13.08, "O": 62.62}, "how_its_cells_were_made": "The learned potential PET-MAD-S 1.6 cooled 6 melts of about 99 atoms (starting temperature 4000 to 4300 K) at 89 to 95 K/ps, with its pressure corrected to DFT's, to 45% of their starting temperature, and then to 300 K in a few ps. VASP, in r²SCAN+rVV10 without spin, then relaxed each glass's atoms and volume at 0 K. Springs kept the hot anions from pairing. So fast a quench leaves more disorder than a real glass has, and the composition may really crystallise or unmix.", "cell": "Number 1 of 6. One cell's values scatter about the glass's.", "atoms_in_the_cell": {"Al": 24, "Hf": 13, "O": 62}, "structure": {"method": "A learned potential's quench, last relaxed in r²SCAN+rVV10 by our DFT code.", "cubic_cell_side_angstrom": 10.299, "positions_angstrom": {"Al": [[1.2, 7.48, 5.54], [0.4, 8.74, 0.99], [9.25, 5.2, 6.72], [10.19, 1.52, 8.72], [2.08, 2.45, 0.06], [2.65, 1.31, 3.95], [6.72, 0.75, 6.67], [9.15, 6.09, 1.33], [1.45, 4.68, 1.89], [7.82, 0.23, 9.51], [6.73, 1.75, 3.54], [9.94, 4.44, 9.62], [5.14, 9.59, 8.93], [1.17, 4.14, 5.03], [9.74, 6.07, 4.22], [9.33, 9.19, 3.78], [2.78, 8.88, 2.99], [6.9, 5.33, 3.53], [2.34, 1.24, 7.2], [7.63, 2.91, 7.98], [9.43, 9.56, 6.89], [7.21, 3.81, 0.89], [6.17, 8.55, 2.92], [4.06, 9.98, 5.93]], "Hf": [[4.71, 3.29, 5.44], [5.85, 5.2, 8.15], [9.78, 1.66, 1.68], [3.63, 7.12, 0.58], [4.5, 3.96, 2.26], [2.19, 5.03, 8.01], [4.6, 0.88, 1.72], [7.2, 7.29, 10.05], [2.0, 8.31, 8.33], [4.85, 2.35, 9.02], [9.65, 1.86, 5.25], [6.93, 7.69, 5.84], [4.03, 6.58, 5.08]], "O": [[9.15, 2.93, 8.92], [3.05, 9.95, 4.46], [6.39, 3.72, 4.21], [8.55, 1.66, 3.55], [3.12, 5.3, 1.51], [6.73, 7.72, 1.51], [2.36, 6.55, 9.39], [4.38, 8.4, 2.28], [5.36, 6.37, 9.88], [0.8, 4.99, 3.48], [4.06, 2.3, 3.43], [6.79, 9.13, 9.37], [2.49, 7.54, 4.25], [9.24, 7.73, 0.74], [6.21, 4.97, 1.9], [9.22, 0.06, 8.45], [1.41, 2.95, 1.69], [6.05, 0.09, 2.83], [6.13, 2.45, 1.89], [3.84, 2.69, 0.68], [1.94, 8.04, 1.6], [8.33, 6.2, 5.47], [8.14, 1.88, 6.54], [8.37, 0.75, 0.71], [10.25, 7.76, 4.15], [7.73, 4.59, 7.48], [5.68, 3.02, 7.23], [3.44, 1.61, 5.87], [9.8, 10.13, 5.24], [5.95, 6.75, 4.08], [1.36, 3.74, 9.36], [8.83, 3.35, 1.34], [6.87, 1.36, 8.55], [2.72, 0.4, 2.25], [3.97, 4.31, 8.64], [4.96, 8.4, 5.65], [0.92, 9.08, 9.67], [0.37, 8.31, 6.93], [0.63, 1.51, 7.12], [3.83, 8.58, 9.39], [5.05, 5.35, 6.32], [5.15, 0.09, 7.35], [2.91, 1.76, 8.77], [2.68, 9.8, 7.12], [8.54, 5.75, 2.94], [10.17, 9.87, 2.35], [2.52, 4.06, 6.19], [10.28, 5.41, 8.15], [9.79, 3.79, 5.68], [7.65, 9.43, 6.6], [2.62, 6.88, 6.74], [4.98, 0.57, 10.12], [6.4, 3.62, 9.61], [1.21, 2.3, 4.37], [3.93, 4.81, 4.03], [0.31, 5.36, 0.78], [6.79, 7.01, 7.78], [0.51, 5.86, 5.7], [8.16, 5.4, 0.0], [0.67, 1.34, 10.27], [7.64, 8.68, 4.01], [5.96, 1.32, 5.14]]}}, "density": {"method": "The volume that VASP's r²SCAN+rVV10 gave after the learned potential's quench.", "known_error": "It was 4% from the measured density (root mean square) in 45 oxide glasses and dense films.", "g_per_cm3": 6.02}, "thermal_conductivity": {"method": "Calculated by the harmonic theory of Allen and Feldman, in r²SCAN+rVV10 without spin, by our plane-wave PAW DFT code. That relaxed the cell's atoms again at its volume, to 0.003 eV/Å, and found its force constants by perturbation theory, at 500 eV and Γ. They were interpolated to 4×4×4 wavevectors, with the long-ranged forces of the Born charges. A mode's diffusivity sums its couplings to the others by the heat flux, and we gave that sum's delta function a Gaussian's standard deviation of 1.4 meV, which is four spacings of the lower half of the modes. The modes have Bose–Einstein statistics, and the structure is frozen at every temperature. Anharmonicity, the long free paths of sound waves, any electrons' heat and a film's interfaces are left out.", "known_error": "It usually reads low, and it failed its check on films. For about 55 bulk oxide glasses at room temperature, it gave a median 0.8 of the measured value, and 0.65 to 1.1 for eight in ten. About a quarter of those were measured as diffusivities, which we multiplied by our own heat capacities. For 19 oxide and nitride films the median was 0.8 too, but that range was 0.5 to 1.6, and it predicted the changes between one laboratory's films no better than assuming none. In–Zn and In–Ga–Zn oxides read 0.45 to 0.75, and no oxide of Hf or Zr could be checked. Other temperatures are nearly unchecked, and the cold values can be much lower still, as Si₃N₄'s was at 100 K.", "at_300_k_w_per_m_k": 1.01, "along_x_y_and_z_at_300_k_w_per_m_k": [0.998, 0.969, 1.06], "by_temperature_w_per_m_k": {"100 K": 0.393, "150 K": 0.607, "200 K": 0.78, "250 K": 0.91, "300 K": 1.01, "400 K": 1.13, "500 K": 1.21, "600 K": 1.25}}, "dielectric_response": {"method": "Perturbation theory in r²SCAN+rVV10 by our DFT code, on a shifted 2×2×2 mesh, with the ions' part from the harmonic modes at Γ. One soft mode can dominate that part in a cell.", "known_error": "These weren't themselves checked against measurements. In 356 oxide cells both constants were a median 2% above those of a method in VASP, whose static constant erred by about 25% against measured oxides. That one was 1.6 to 1.8 times too high for five of nine films with much La or Zr, and only 0.4 to 0.6 of the four highest measured constants, those of Nb₂O₅, SrTa₂O₆, LaLuO₃ and a bismuth borate.", "electronic_dielectric_constant": 3.51, "static_dielectric_constant": 14.1, "mean_born_charges_e": {"Al": 2.96, "Hf": 4.69, "O": -2.13}}, "run_times": ["r²SCAN+rVV10 relaxation, perturbation theory with a field and Allen–Feldman sums in our DFT code (99 atoms): 439 s on 16 vCPUs (AMD EPYC)."]}